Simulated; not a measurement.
{"formula": "PCl3", "space_group": "Pnma", "property": "refractive index and optical absorption", "method": {"name": "r²SCAN+rVV10 by independent particles, moved to HSE06's gap, without excitons, local fields, phonons or spin–orbit coupling", "program": "dft", "known_error": "In our tests on three crystals of molecules or rare-gas atoms the refractive index was 6 to 9% too high, partly because their relaxed cells are denser than the measured ones."}, "notes": ["Local fields, which are strong in a molecule or a molecular ion, would lower the index most along its bonds, and can halve the birefringence.", "The onsets rest on HSE06's gap, which is too narrow in such crystals, and leave out excitons, which lower a real edge and so take back much of that error, or reverse it. In our two tests, that gap lay 0.3 and 0.4 eV above the measured edge of absorption.", "The remaining notes are on the crystal's structure and ground state.", "In a crystal of molecules, the gap in r²SCAN+rVV10 was typically 35 to 45% narrower than by G₀W₀ in our tests."], "structure": {"cell": {"a": 7.79, "b": 9.331, "c": 6.063}, "sites": [["P", "4c", 0.0133, 0.25, 0.0744], ["Cl", "4c", 0.1994, 0.25, 0.8329], ["Cl", "8d", 0.096, 0.0805, 0.2646]], "relaxed_in": "r²SCAN+rVV10", "starting_structure": "a calculated one from the Materials Project"}, "values": {"refractive_index_at_long_wavelengths": 1.82, "electronic_permittivity": 3.31, "refractive_index_at_589_nm": 1.86, "refractive_index_at_589_nm_by_polarisation": {"along a": 1.76, "along b": 1.91, "along c": 1.91}, "birefringence_at_long_wavelengths": 0.141, "birefringence_at_589_nm": 0.154, "abbe_number": 29, "onset_of_direct_absorption_at_1_per_μm_eV": 4.9, "onset_above_band_gap_eV": 0.02, "onset_of_direct_absorption_at_10_per_μm_eV": 5.09, "direct_absorption_at_589_nm_per_μm": 0, "efficiency_of_an_ideal_solar_cell_0.5_μm_thick_by_direct_absorption_percent": 0.0}, "ground_state": {"method": "r²SCAN+rVV10", "program": "dft", "energy_above_hull_meV_per_atom": 0, "magnetic_order": "none"}, "notes_on_the_results": {"notes": ["Every transition is moved up by 0.83 eV, which makes the least direct gap 4.90 eV, as in HSE06. That is also its band gap, to within 0.02 eV.", "The transition across r²SCAN+rVV10's least direct gap, at Γ, is allowed: its Kane energy 2|p|²/m is 1.25 eV, as a mean over polarisations (0.00 along a, 0.00 along b and 3.8 along c).", "Some polarisation reaches 1 per μm at 4.90 eV, and at 5.07 eV all of them do, a spread of 0.17 eV. By axis, it is first reached at 5.01 eV along a, 5.07 eV along b and 4.90 eV along c.", "Up to 12 eV, the mean ε₂, smoothed by 0.1 eV, has peaks of 3.4 at 5.6 eV, 2.7 at 7.9 eV, 6.1 at 10.3 eV and 6.6 at 11.1 eV."]}, "run_times": {"this_property": ["HSE06 single point with band energies (16 atoms, 12 k-points, bands at 7 k-points): 11 s on 16 vCPUs (AMD EPYC).", "r²SCAN+rVV10 single point with independent-particle optics (16 atoms, 54 k-points, 131 bands, k·p interpolation between the k-points): 55 s on 4 vCPUs (AMD EPYC).", "r²SCAN+rVV10 single point with independent-particle optics (16 atoms, 54 k-points, 1 k-point for the optics, 39 empty bands): 26 s on 4 vCPUs (AMD EPYC).", "Together these used 8.3 vCPU-minutes."]}}